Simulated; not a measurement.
{"material": "RhSn₂ on Ge(110)", "family": "metallic compounds on silicon and germanium", "design": {"semiconductor": "Ge", "face": "(110)", "contact": "RhSn2"}, "name": "RhSn₂ on Ge(110)", "semiconductor": "Ge", "semiconductor_face": "(110)", "contact": "RhSn2", "contact_structure": "relaxed from COD 1523795", "contact_space_group": "I4/mcm", "spin": "none, so any magnetic order is left out", "terminating_element": null, "segregated_element": null, "method": "Periodic cells of alternating semiconductor and contact, each with two interfaces and its own orientation of the contact, which takes the strain. The learned potential PET-MAD chose each cell's endings and arrangement. Our DFT code then relaxed all but the semiconductor's middle in r²SCAN (PAW, 480 eV). A barrier joins r²SCAN's Fermi level to the bulk's HSE06 band edges through the electrostatic potential in that middle, with spin–orbit coupling in the valence edge. It and the interface energy are means of the cell's two interfaces. The interface energy is against the bulk semiconductor and the strained contact, whose strain energy is the learned potential's, at the chemical potentials given, which are in the middle of any range that is left free, and against the pure element for any added atoms. That with no reservoir has each cell at the potentials that favour it least, of those that the two crystals allow. A relaxation has settled once its forces are under 0.12 eV/Å and the next step promises under 0.03 eV, or once they are under 0.35 eV/Å and two steps have gained under 0.03 eV.", "check_against_measurements": {"summary": "This method failed its comparison with measurements on such contacts. Against published barriers of 12 compound contacts on Si and Ge, half of them sputtered nitrides and most with one reading, it was 0.30 eV off (root mean square). The difference between two contacts was 0.36 eV off, which is worse than the 0.26 eV of predicting none, and had the right sign in only 7 of 18 pairs that differ by 0.2 eV or more. Three of the nitrides, including the worst miss, had an amorphous layer at the interface, which the calculation lacks, but it fails without them too. SiGe and interface energies are unchecked. So these values are this method's, and aren't known to be a real contact's.", "properties": {}}, "known_limit": "In the comparison with measurements, six of the seven contacts on Ge whose electron barriers were calculated under 0.35 eV measure 0.49 to 0.60 eV. So a low calculated electron barrier on Ge, or a high one for holes, is probably not a real contact's.", "notes": ["with one cell, the barrier is that of the arrangement found, and another search could give a different one", "every interface is clean and at 0 K; the search lets the outer 3 to 4 Å of each crystal mix, which for a reactive metal can take up most or all of the contact, as that may be only 11 Å thick", "the search is short and can miss the lowest arrangement, and the barriers have no image lowering or band bending", "the k-mesh is shifted to leave out the zone's centre, so states at a band's very edge aren't sampled; a negative barrier means that the Fermi level lies in the band, and its size is rough", "VASP supplied the band edges' small steps from the k-mesh to the true extrema, and the spin–orbit shift"], "electron_barrier_eV": 0.55, "hole_barrier_eV": 0.1, "hse06_band_gap_eV": 0.65, "interface_energy_J_per_m2": 0.64, "interface_energy_with_no_reservoir_J_per_m2": 1.1, "values_are": "means over the cells", "cells_without_a_result": 0, "barrier_standard_error_eV": 0.14, "barrier_standard_error_is": "from the 0.14 eV by which such a contact's cells usually scatter", "chemical_potentials_against_the_elements_eV": {"Ge": 0.0, "Rh": -0.66, "Sn": -0.33}, "cells": [{"contact_face": "(100)", "contact_strains_percent": [-0.7, -6.4], "area_angstrom2": 68.3, "formula": "Ge78Rh22Sn32", "electron_barrier_eV": 0.55, "hole_barrier_eV": 0.1, "interface_energy_J_per_m2": 0.64, "k_mesh": [6, 2, 1], "largest_force_eV_per_angstrom": 0.091, "relaxation_settled": true, "thickest_mixed_layer_angstrom": 0.0, "contact_atoms": 54, "contact_atoms_over_3.6_angstrom_from_the_semiconductors": 32, "structure_from_the_learned_potential": {"lattice_angstrom": [[0.0, 5.676, 0.0], [-12.04, 0.0, 0.0], [-0.008, 2.826, 41.422]], "species": ["Sn", "Sn", "Sn", "Sn", "Sn", "Sn", "Sn", "Sn", "Rh", "Rh", "Rh", "Rh", "Rh", "Ge", "Ge", "Ge", "Ge", "Ge", "Ge", "Ge", "Ge", "Ge", "Ge", "Ge", "Ge", "Ge", "Ge", "Ge", "Ge", "Ge", "Ge", "Ge", "Ge", "Ge", "Ge", "Ge", "Ge", "Ge", "Ge", "Ge", "Ge", "Ge", "Ge", "Ge", "Ge", "Ge", "Ge", "Ge", "Ge", "Ge", "Ge", "Ge", "Ge", "Ge", "Ge", "Ge", "Ge", "Ge", "Ge", "Ge", "Ge", "Ge", "Ge", "Ge", "Ge", "Ge", "Ge", "Ge", "Ge", "Ge", "Ge", "Ge", "Ge", "Ge", "Ge", "Ge", "Ge", "Ge", "Ge", "Ge", "Ge", "Ge", "Ge", "Ge", "Ge", "Ge", "Ge", "Ge", "Ge", "Ge", "Ge", "Rh", "Rh", "Rh", "Rh", "Rh", "Sn", "Sn", "Sn", "Sn", "Sn", "Sn", "Sn", "Sn", "Rh", "Rh", "Rh", "Rh", "Sn", "Sn", "Sn", "Sn", "Sn", "Sn", "Sn", "Sn", "Rh", "Rh", "Rh", "Rh", "Sn", "Sn", "Sn", "Sn", "Sn", "Sn", "Sn", "Sn", "Rh", "Rh", "Rh", "Rh"], "cartesian_positions_angstrom": [[-4.906, 4.838, -16.166], [-9.138, 2.265, -16.166], [-2.911, 1.831, -16.158], [-11.14, 5.283, -16.163], [-7.973, 5.049, -15.174], [-6.074, 2.058, -15.175], [-1.934, 4.794, -14.163], [-0.075, 2.317, -14.165], [-4.075, 0.624, -14.111], [-9.977, 0.804, -14.109], [-4.194, 3.385, -13.744], [-9.852, 3.715, -13.745], [-7.023, 0.714, -13.098], [-11.6, 5.084, -12.73], [-2.445, 2.017, -12.731], [-5.028, 5.094, -12.248], [-9.015, 2.006, -12.248], [-6.059, 2.695, -12.0], [-7.987, 4.409, -12.003], [-2.046, 1.391, -10.293], [-11.995, 5.708, -10.295], [-4.074, 5.672, -10.017], [-9.966, 1.428, -10.016], [-8.029, 5.632, -9.85], [-6.014, 1.465, -9.85], [-1.984, 2.786, -8.156], [-0.014, 4.318, -8.159], [-10.066, 2.857, -8.03], [-3.978, 4.242, -8.032], [-6.006, 2.895, -7.922], [-8.039, 4.203, -7.923], [-2.007, 1.419, -6.02], [-10.033, 1.419, -6.02], [-6.02, 1.419, -6.02], [0.0, 0.0, -6.02], [-8.027, 0.0, -6.02], [-4.013, 0.0, -6.02], [0.0, 4.257, -4.013], [-8.027, 4.257, -4.013], [-4.013, 4.257, -4.013], [-10.033, 2.838, -4.013], [-6.02, 2.838, -4.013], [-2.007, 2.838, -4.013], [-10.033, 1.419, -2.007], [-6.02, 1.419, -2.007], [-2.007, 1.419, -2.007], [-8.027, 0.0, -2.007], [-4.013, 0.0, -2.007], [0.0, 0.0, -2.007], [-8.027, 4.257, 0.0], [-4.013, 4.257, 0.0], [0.0, 4.257, 0.0], [-6.02, 2.838, 0.0], [-2.007, 2.838, 0.0], [-10.033, 2.838, 0.0], [-6.02, 1.419, 2.007], [-2.007, 1.419, 2.007], [-10.033, 1.419, 2.007], [-4.013, 0.0, 2.007], [0.0, 0.0, 2.007], [-8.027, 0.0, 2.007], [-4.013, 4.257, 4.013], [0.0, 4.257, 4.013], [-8.027, 4.257, 4.013], [-2.007, 2.838, 4.013], [-10.033, 2.838, 4.013], [-6.02, 2.838, 4.013], [-2.007, 1.419, 6.02], [-10.033, 1.419, 6.02], [-6.02, 1.419, 6.02], [0.0, 0.0, 6.02], [-8.027, 0.0, 6.02], [-4.013, 0.0, 6.02], [-6.007, 2.895, 7.921], [-8.042, 4.199, 7.922], [-3.98, 4.24, 8.031], [-10.07, 2.854, 8.031], [-0.021, 4.312, 8.158], [-1.991, 2.78, 8.158], [-6.016, 1.465, 9.847], [-8.029, 5.626, 9.849], [-9.972, 1.419, 10.016], [-4.079, 5.67, 10.017], [-12.002, 5.7, 10.298], [-2.048, 1.387, 10.296], [-7.988, 4.397, 11.997], [-6.06, 2.685, 12.002], [-9.023, 1.996, 12.248], [-5.035, 5.091, 12.248], [-11.602, 5.075, 12.734], [-2.446, 2.013, 12.734], [-7.032, 0.705, 13.099], [-4.2, 3.38, 13.74], [-9.851, 3.708, 13.745], [-9.985, 0.797, 14.113], [-4.08, 0.62, 14.11], [-1.94, 4.79, 14.169], [-0.079, 2.312, 14.177], [-6.082, 2.054, 15.174], [-7.981, 5.043, 15.179], [-11.144, 5.27, 16.167], [-2.923, 1.826, 16.163], [-4.912, 4.834, 16.167], [-9.145, 2.254, 16.174], [-7.028, 3.549, 17.194], [-1.016, 3.551, 16.401], [-7.036, 0.711, 17.492], [-1.018, 0.71, 17.664], [-2.826, 4.577, 18.134], [-9.126, 5.03, 18.344], [-4.937, 2.052, 18.342], [-11.243, 2.515, 18.127], [-6.039, 5.02, 19.595], [0.05, 5.23, 19.773], [-8.031, 2.066, 19.602], [-2.079, 1.861, 19.781], [-4.04, 0.689, 21.104], [-10.03, 0.72, 21.103], [-4.04, 3.53, 20.315], [-10.03, 3.559, 20.317], [0.053, 2.393, 21.647], [-6.034, 2.181, 21.829], [-2.081, 4.695, 21.643], [-8.036, 4.899, 21.827], [-2.821, 1.731, 23.293], [-9.129, 2.188, 23.084], [-4.936, 4.893, 23.083], [-11.245, 5.356, 23.297], [-1.015, 3.546, 23.758], [-7.032, 3.542, 23.931], [-1.014, 0.707, 25.032], [-7.031, 0.705, 24.23]]}, "structure_relaxed_in_r2scan": {"lattice_angstrom": [[0.0, 5.676, 0.0], [-12.04, 0.0, 0.0], [-0.009, 2.837, 40.961]], "species": ["Sn", "Sn", "Sn", "Sn", "Sn", "Sn", "Sn", "Sn", "Rh", "Rh", "Rh", "Rh", "Rh", "Ge", "Ge", "Ge", "Ge", "Ge", "Ge", "Ge", "Ge", "Ge", "Ge", "Ge", "Ge", "Ge", "Ge", "Ge", "Ge", "Ge", "Ge", "Ge", "Ge", "Ge", "Ge", "Ge", "Ge", "Ge", "Ge", "Ge", "Ge", "Ge", "Ge", "Ge", "Ge", "Ge", "Ge", "Ge", "Ge", "Ge", "Ge", "Ge", "Ge", "Ge", "Ge", "Ge", "Ge", "Ge", "Ge", "Ge", "Ge", "Ge", "Ge", "Ge", "Ge", "Ge", "Ge", "Ge", "Ge", "Ge", "Ge", "Ge", "Ge", "Ge", "Ge", "Ge", "Ge", "Ge", "Ge", "Ge", "Ge", "Ge", "Ge", "Ge", "Ge", "Ge", "Ge", "Ge", "Ge", "Ge", "Ge", "Rh", "Rh", "Rh", "Rh", "Rh", "Sn", "Sn", "Sn", "Sn", "Sn", "Sn", "Sn", "Sn", "Rh", "Rh", "Rh", "Rh", "Sn", "Sn", "Sn", "Sn", "Sn", "Sn", "Sn", "Sn", "Rh", "Rh", "Rh", "Rh", "Sn", "Sn", "Sn", "Sn", "Sn", "Sn", "Sn", "Sn", "Rh", "Rh", "Rh", "Rh"], "cartesian_positions_angstrom": [[-4.899, 4.901, -16.028], [-9.142, 2.203, -16.029], [-3.006, 1.984, -16.015], [-11.036, 5.12, -16.015], [-7.93, 5.078, -14.923], [-6.111, 2.026, -14.922], [-1.885, 4.86, -14.256], [-0.116, 2.244, -14.259], [-4.057, 0.652, -13.978], [-9.985, 0.776, -13.978], [-4.121, 3.416, -13.773], [-9.919, 3.687, -13.773], [-7.02, 0.713, -12.808], [-11.643, 5.056, -12.705], [-2.398, 2.047, -12.706], [-4.876, 5.055, -12.126], [-9.164, 2.047, -12.127], [-6.006, 2.794, -11.976], [-8.034, 4.308, -11.977], [-2.013, 1.435, -10.245], [-12.029, 5.663, -10.244], [-4.019, 5.696, -9.928], [-10.023, 1.402, -9.929], [-8.041, 5.663, -9.889], [-6.0, 1.436, -9.889], [-1.982, 2.79, -8.119], [-0.023, 4.306, -8.12], [-10.069, 2.874, -7.998], [-3.976, 4.222, -7.999], [-6.015, 2.884, -7.95], [-8.03, 4.213, -7.951], [-2.007, 1.419, -6.02], [-10.033, 1.419, -6.02], [-6.02, 1.419, -6.02], [0.0, 0.0, -6.02], [-8.027, 0.0, -6.02], [-4.013, 0.0, -6.02], [0.0, 4.257, -4.013], [-8.027, 4.257, -4.013], [-4.013, 4.257, -4.013], [-10.033, 2.838, -4.013], [-6.02, 2.838, -4.013], [-2.007, 2.838, -4.013], [-10.033, 1.419, -2.007], [-6.02, 1.419, -2.007], [-2.007, 1.419, -2.007], [-8.027, 0.0, -2.007], [-4.013, 0.0, -2.007], [0.0, 0.0, -2.007], [-8.027, 4.257, 0.0], [-4.013, 4.257, 0.0], [0.0, 4.257, 0.0], [-6.02, 2.838, 0.0], [-2.007, 2.838, 0.0], [-10.033, 2.838, 0.0], [-6.02, 1.419, 2.007], [-2.007, 1.419, 2.007], [-10.033, 1.419, 2.007], [-4.013, 0.0, 2.007], [0.0, 0.0, 2.007], [-8.027, 0.0, 2.007], [-4.013, 4.257, 4.013], [0.0, 4.257, 4.013], [-8.027, 4.257, 4.013], [-2.007, 2.838, 4.013], [-10.033, 2.838, 4.013], [-6.02, 2.838, 4.013], [-2.007, 1.419, 6.02], [-10.033, 1.419, 6.02], [-6.02, 1.419, 6.02], [0.0, 0.0, 6.02], [-8.027, 0.0, 6.02], [-4.013, 0.0, 6.02], [-6.017, 2.881, 7.962], [-8.031, 4.217, 7.964], [-3.979, 4.228, 8.013], [-10.069, 2.87, 8.011], [-0.024, 4.308, 8.133], [-1.986, 2.789, 8.132], [-6.006, 1.441, 9.913], [-8.044, 5.662, 9.912], [-10.023, 1.408, 9.957], [-4.028, 5.694, 9.957], [-12.031, 5.665, 10.27], [-2.021, 1.437, 10.273], [-8.039, 4.313, 12.013], [-6.015, 2.791, 12.012], [-9.17, 2.049, 12.164], [-4.884, 5.056, 12.164], [-11.645, 5.06, 12.743], [-2.411, 2.044, 12.744], [-7.027, 0.715, 12.856], [-4.134, 3.415, 13.815], [-9.922, 3.689, 13.814], [-9.991, 0.78, 14.025], [-4.067, 0.649, 14.026], [-1.895, 4.854, 14.295], [-0.122, 2.252, 14.296], [-6.118, 2.025, 14.977], [-7.939, 5.08, 14.976], [-11.048, 5.128, 16.065], [-3.01, 1.977, 16.066], [-4.906, 4.899, 16.081], [-9.152, 2.204, 16.081], [-7.03, 3.553, 16.94], [-1.009, 3.553, 16.57], [-7.029, 0.715, 17.358], [-1.009, 0.714, 17.393], [-2.952, 4.79, 18.159], [-9.109, 4.989, 18.243], [-4.949, 2.114, 18.244], [-11.105, 2.314, 18.159], [-6.048, 5.0, 19.442], [-0.022, 5.078, 19.493], [-8.01, 2.103, 19.443], [-1.996, 2.027, 19.493], [-4.02, 0.709, 20.714], [-10.04, 0.72, 20.714], [-4.021, 3.547, 20.307], [-10.037, 3.557, 20.307], [-0.021, 2.241, 21.538], [-6.047, 2.162, 21.581], [-1.998, 4.865, 21.538], [-8.012, 4.942, 21.58], [-2.956, 1.958, 22.86], [-9.106, 2.15, 22.776], [-4.953, 4.954, 22.776], [-11.104, 5.147, 22.86], [-1.01, 3.553, 23.638], [-7.03, 3.552, 23.665], [-1.011, 0.715, 24.437], [-7.029, 0.714, 24.075]]}}], "notes_on_the_results": {"notes": ["the search could add or remove atoms at the chemical potentials given, as if from a reservoir, and the interface energy includes what that gained; had the two crystals been their only source, with pure elements left over, the same cells would give 1.10 J/m², or less if those elements reacted in turn"]}, "run_times": ["structure search with the learned potential PET-MAD (132 atoms): 457 s on 16 vCPUs (AMD EPYC).", "r²SCAN relaxation in our DFT code (132 atoms): 566 s on 16 vCPUs (AMD EPYC).", "r²SCAN single point in our DFT code (132 atoms): 2,101 s on 16 vCPUs (AMD EPYC)."]}